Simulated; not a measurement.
{"formula": "K2ErTmTe4", "space_group": "P2/m", "property": "electric field gradients and quadrupole couplings", "method": {"name": "r²SCAN+rVV10", "program": "our DFT code", "known_error": "In our tests on 74 crystals, 83 quadrupole couplings of various elements lay typically 10% from the measured ones, and within 25% four times in five, though small ones can be far off."}, "notes": ["The gradients are for atoms at rest. Vzz is the tensor's principal value of largest size. A coupling is the size of eQVzz/h, for the isotope's tabulated quadrupole moment Q (Stone, IAEA, INDC(NDS)-0833, 2021). A site's number counts its element's sites in the structure's order.", "Spin–orbit coupling is left out, which can move the gradients at and beside Te. In our tests it moved some heavy elements' by next to nothing, and Bi's in Bi₂Se₃ by over half.", "Any hyperfine field from the 4f moments of Er and Tm is left out.", "The remaining notes are on the crystal's structure and ground state.", "Er and Tm are calculated as trivalent, with their 4f electrons held in the core, so those moments and levels are left out. Their PAW files are pslibrary's, regenerated with an added f projector that was set by agreement with VASP.", "Tm's empty 4f level may really lie below the conduction band, and narrow the gap.", "The gap in r²SCAN+rVV10 is typically 20 to 30% too narrow, by our tests.", "With spin–orbit coupling a gap in r²SCAN+rVV10 is usually too narrow, so it needn't be nearer the real one than the gap without.", "The ground state's values with spin–orbit coupling are our DFT code's without it, plus the changes that VASP finds in r²SCAN, since our DFT code can't add it with our PAW files that hold 4f electrons in the core."], "caution": "The crystal's structure or ground state is in some doubt; see the notes after the results.", "structure": {"cell": {"a": 7.642, "b": 4.414, "c": 8.486, "beta": 107.49}, "sites": [["K", "1a", 0, 0, 0], ["K", "1e", 0.5, 0.5, 0], ["Er", "1f", 0, 0.5, 0.5], ["Tm", "1g", 0.5, 0, 0.5], ["Te", "2m", 0.2374, 0, 0.7093], ["Te", "2n", 0.2645, 0.5, 0.2912]], "relaxed_in": "r²SCAN+rVV10", "starting_structure": "a calculated one from the Alexandria database"}, "values": {"sites": {"K1": {"Vzz_1e21_V_per_m2": -0.95, "asymmetry": 0.0, "Vzz_axis": "at 47° to its shortest bond (to Te)", "isotope": "39K", "quadrupole_coupling_size_MHz": 1.38, "highest_NQR_line_MHz": 0.69}, "K2": {"Vzz_1e21_V_per_m2": -0.96, "asymmetry": 0.02, "Vzz_axis": "at 47° to its shortest bond (to Te)", "isotope": "39K", "quadrupole_coupling_size_MHz": 1.4, "highest_NQR_line_MHz": 0.699}, "Er": {"Vzz_1e21_V_per_m2": null}, "Tm": {"Vzz_1e21_V_per_m2": null}, "Te1": {"Vzz_1e21_V_per_m2": -0.62, "asymmetry": 0.77}, "Te2": {"Vzz_1e21_V_per_m2": -0.78, "asymmetry": 0.65}}}, "ground_state": {"method": "r²SCAN+rVV10", "program": "our DFT code", "energy_above_hull_meV_per_atom": 0, "magnetic_order_without_4f_moments": "none"}, "notes_on_the_results": {"notes": ["In 10²¹ V/m², Vzz comes out as +0.12 (asymmetry 0.65) at Er and −0.21 (asymmetry 0.66) at Tm. That isn't given as a value, since the 4f electrons are frozen as a round shell, which leaves out their own gradient.", "The remaining notes are on the crystal's structure and ground state.", "The ground state's band edges weren't searched for again with spin–orbit coupling, so its gap with that may be too wide."]}, "run_times": {"this_property": ["Our DFT code, r²SCAN+rVV10 single point with electric field gradients (8 atoms, 140 k-points): 52 s on 4 vCPUs (Intel Xeon)."]}}